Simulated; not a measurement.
{"formula": "NaPO2F2", "space_group": "P-1", "property": "refractive index and optical absorption", "method": {"name": "r²SCAN by independent particles, moved to HSE06's gap, without excitons, local fields, phonons or spin–orbit coupling", "program": "dft", "known_error": "In our tests on 54 crystals with direct gaps over 1.2 eV, it missed the refractive index measured below the gap by 3% on average, while Abbe numbers were about a quarter too high, and absorption near the edge was often only half the measured."}, "notes": ["The onsets share the error of HSE06's gap. In our tests on 19 crystals other than halides to which it gave over 6 eV, HSE06 missed the measured gap, mostly an edge of absorption, by 0.65 eV on average, and was usually too narrow.", "The remaining notes are on the crystal's structure and ground state.", "The gap in r²SCAN is typically 20 to 30% too narrow, by our tests."], "structure": {"cell": {"a": 6.683, "b": 6.873, "c": 8.262, "alpha": 112.14, "beta": 96.3, "gamma": 96.64}, "sites": [["Na", "2i", 0.0694, 0.4032, 0.3013], ["Na", "2i", 0.3181, 0.8931, 0.5951], ["P", "2i", 0.0879, 0.876, 0.2088], ["P", "2i", 0.3806, 0.435, 0.6783], ["O", "2i", 0.0316, 0.9483, 0.7454], ["O", "2i", 0.1119, 0.7475, 0.3158], ["O", "2i", 0.2469, 0.5478, 0.6017], ["O", "2i", 0.4129, 0.2174, 0.5738], ["F", "2i", 0.0067, 0.7201, 1.0106], ["F", "2i", 0.3187, 0.4472, 0.8575], ["F", "2i", 0.3042, 0.9598, 0.1802], ["F", "2i", 0.4066, 0.4135, 0.2427]], "relaxed_in": "r²SCAN", "starting_structure": "a calculated one from the Open Quantum Materials Database"}, "values": {"refractive_index_at_long_wavelengths": 1.4, "electronic_permittivity": 1.97, "refractive_index_at_589_nm": 1.41, "refractive_index_at_589_nm_by_polarisation": {"at 36° from a": 1.39, "at 18° from c": 1.4, "at 24° from b": 1.44}, "birefringence_at_long_wavelengths": 0.049, "birefringence_at_589_nm": 0.051, "abbe_number": 90, "onset_of_direct_absorption_at_1_per_μm_eV": 7.82, "onset_above_band_gap_eV": 0.6, "onset_of_direct_absorption_at_10_per_μm_eV": 9.27, "direct_absorption_at_589_nm_per_μm": 0, "efficiency_of_an_ideal_solar_cell_0.5_μm_thick_by_direct_absorption_percent": 0.0}, "ground_state": {"method": "r²SCAN", "program": "dft", "energy_above_hull_meV_per_atom": 0, "magnetic_order": "none"}, "notes_on_the_results": {"notes": ["Every transition is moved up by 1.12 eV, which makes the least direct gap 7.22 eV, as in HSE06. That is also its band gap.", "The transition across r²SCAN's least direct gap, at Γ, is forbidden or nearly so: its Kane energy 2|p|²/m is under 0.01 eV. The first transition at that point whose mean Kane energy is 1 eV or more lies 1.27 eV higher.", "Direct absorption that is under 1 per μm, but can still matter in a thick piece, begins at the least direct gap of 7.22 eV.", "Some polarisation reaches 1 per μm at 7.45 eV, and at 8.49 eV all of them do, a spread of 1.04 eV. The first polarisation lies at 39° from a and the last at 25° from c, 87° apart.", "Up to 14 eV, the mean ε₂, smoothed by 0.1 eV, has a peak of 2.4 at 11.9 eV."]}, "run_times": {"this_property": ["HSE06 single point with band energies (24 atoms, 18 k-points, bands at 7 k-points): 16 s on 16 vCPUs (AMD EPYC).", "r²SCAN single point with independent-particle optics (24 atoms, 48 k-points, 159 bands, k·p interpolation between the k-points): 28 s on 16 vCPUs (Intel Xeon).", "r²SCAN single point with independent-particle optics (24 atoms, 48 k-points, 1 k-point for the optics, 51 empty bands): 7 s on 16 vCPUs (AMD EPYC).", "Together these used 14 vCPU-minutes."]}}